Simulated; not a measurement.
{"formula": "Ti2FeNiIr2Al2", "space_group": "P-4m2", "property": "magnetic moments under pressure", "method": {"name": "r²SCAN, from cells of slightly less and more volume with the shape and atoms relaxed, at 0 K", "program": "dft", "known_error": "In our tests of r²SCAN on three strongly magnetic metals, the net moment's fall with pressure was within 12% of the measured one in two of them, but three times too small in YFe₂, and in 29 crystals whose d ln m/d ln V was 1 or more, another meta-GGA found no magnetic order in half, and typically differed by a factor of two in the rest."}, "notes": ["The values leave out spin–orbit coupling.", "The remaining notes are on the crystal's structure and ground state.", "r²SCAN can give a metal moments that are too large, or that the real one lacks, and can choose the wrong order."], "structure": {"cell": {"a": 4.251, "c": 5.94}, "sites": [["Ti", "2g", 0, 0.5, 0.2454], ["Fe", "1a", 0, 0, 0], ["Ni", "1c", 0.5, 0.5, 0.5], ["Ir", "1b", 0.5, 0.5, 0], ["Ir", "1d", 0, 0, 0.5], ["Al", "2g", 0, 0.5, 0.7497]], "relaxed_in": "r²SCAN", "starting_structure": "a calculated one from the Open Quantum Materials Database"}, "values": {"log_moment_slope_with_log_volume": 5.26, "hydrostatic_bulk_modulus_GPa": 200}, "ground_state": {"method": "r²SCAN", "program": "dft", "energy_above_hull_meV_per_atom": 0, "magnetic_order": "antiferromagnetic"}, "notes_on_the_results": {"notes": ["With 2% less and more volume (steps of 0.02 in ln V), and the shape and atoms relaxed, in the same magnetic order, the pressure changes by +4.20 and −3.81 GPa, which is a bulk modulus of 200 GPa. Each 1% of volume changes a by 0.35% and c by 0.31%.", "The integral of the spin density's size, which is 0.24 μB per atom, changes by −10.38% when squeezed and by +10.65% when stretched, so d ln m/d ln V is 5.26."]}, "run_times": {"this_property": ["r²SCAN relaxation in a fixed cell, 7 runs (16 atoms, 432 k-points, spin-polarised): from 48 s to 63 s (both of those: 2 steps) on 16 vCPUs (AMD EPYC), summing to 6.3 min."]}}